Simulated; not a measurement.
{"formula": "La(SO4)Cl", "space_group": "P2_1/c", "property": "relaxed structure and formation energy", "method": {"name": "r²SCAN", "program": "dft", "known_error": "On oxides and halides in our tests, it missed measured formation enthalpies by 0.07 eV per atom and volumes by 1% on average. Its competing phases and elements may have used any of our builds. Put on one zero, their energies agreed within 0.13 meV per atom in nine of ten, but about one magnetic run in fifty ended in another state."}, "notes": ["A learned potential took the relaxation's first steps, and DFT finished it. No distortion of lower symmetry was looked for, except any that an order of spins or orbitals brings, so the crystal may be unstable against one.", "The hull is built from a list of measured and predicted phases of these elements, in the same method. Most of those were relaxed by a learned potential and then loosely by DFT, which in a few left the potential's cell as it was.", "A label such as O1 counts that element's sites, in the structure's order.", "Our list of phases has no other structure of this formula, so none was compared.", "The gap in r²SCAN is typically 20 to 30% too narrow, by our tests."], "values": {"formation_energy_eV_per_atom": -2.444, "energy_above_hull_meV_per_atom": 0, "cohesive_energy_eV_per_atom": 5.24, "band_gap_eV": 4.86, "gap_is_direct": false, "least_direct_gap_eV": 4.88, "density_g_per_cm3": 4.09, "volume_Å3_per_atom": 15.68, "magnetic_order": "none", "dimensions_of_bonding": 3, "is_polar": false, "nearest_neighbours_Å": {"S–O": 1.46, "La–O": 2.44, "La–Cl": 2.94}, "neighbours": {"La": "6 O (5 at 2.44 to 2.57 and 1 at 2.94 Å) and 3 Cl (2 at 2.94 and 1 at 2.96 Å) [1 more O at 3.20 Å]", "S": "4 O at 1.46 to 1.51 Å", "Cl": "3 La (2 at 2.94 and 1 at 2.96 Å)", "O1": "1 S at 1.48 Å and 2 La at 2.56 and 2.94 Å", "O2": "1 S at 1.51 Å and 2 La at 2.56 and 2.57 Å", "O3 and O4": "1 S at 1.46 to 1.47 Å and 1 La at 2.44 to 2.49 Å"}, "lowest_mixture_of_other_formulas": [{"formula": "La2(SO4)3", "space_group": "C2/c", "share_of_atoms": 0.809, "formation_energy_eV_per_atom": -2.341, "structure_is_by_analogy": true}, {"formula": "LaCl3", "space_group": "P6_3/m", "share_of_atoms": 0.191, "formation_energy_eV_per_atom": -2.794, "structure_is_from": "the Materials Project"}], "energy_above_that_mixture_meV_per_atom": -17}, "structure": {"cell": {"a": 6.779, "b": 8.196, "c": 8.654, "beta": 114.05}, "sites": [["La", "4e", 0.1185, 0.1939, 0.2284], ["S", "4e", 0.2763, 0.5823, 0.0647], ["Cl", "4e", 0.231, 0.0348, 0.9709], ["O", "4e", 0.1312, 0.6826, 0.1156], ["O", "4e", 0.1763, 0.5854, 0.8739], ["O", "4e", 0.2841, 0.089, 0.6175], ["O", "4e", 0.4921, 0.6529, 0.1274]], "relaxed_in": "r²SCAN", "before_relaxation": {"source": "a calculated one from the Materials Project", "space_group": "P2_1/c", "cell": {"a": 6.825, "b": 8.227, "c": 8.735, "beta": 113.84}, "sites": [["La", "4e", 0.1211, 0.1925, 0.2313], ["S", "4e", 0.2757, 0.5818, 0.066], ["Cl", "4e", 0.2261, 0.036, 0.9689], ["O", "4e", 0.1333, 0.6814, 0.1201], ["O", "4e", 0.1762, 0.588, 0.8758], ["O", "4e", 0.2817, 0.0913, 0.6149], ["O", "4e", 0.4923, 0.6509, 0.1295]]}}, "notes_on_the_results": {"notes": ["Through its 3 Cl and 6 O, La shares edges with 5 La and 1 S, and corners with 4 S. Through its 4 O, S shares an edge with 1 La, and corners with 4 La.", "The formation energy is relative to double hcp La, orthorhombic S₈, Cl₂ molecules and O₂ molecules.", "The relaxed crystal is itself among the listed phases, one from the Materials Project, and the Materials Project or the COD lists a sample in its space group.", "No moments survive from a start with parallel spins.", "The band gap is indirect, from Γ to the zone-boundary point k = (0.5, 0.5, 0). The least direct gap lies at Γ. Here k is in the reciprocal axes of the conventional cell."]}, "run_times": {"relaxation_and_ground_state": ["r²SCAN single point, 2 runs (28 atoms): 10 s (24 k-points, spin-polarised) and 17 s (96 k-points) on 16 vCPUs (AMD EPYC).", "r²SCAN relaxation (28 atoms, 24 k-points, 6 steps): 17 s on 16 vCPUs (AMD EPYC).", "r²SCAN single point with band energies, 3 runs (28 atoms, 24 k-points): from 11 s (bands at 15 k-points) to 16 s (bands at 75 k-points) on 16 vCPUs (AMD EPYC), summing to 41 s.", "r²SCAN single point with band energies (28 atoms, 24 k-points, bands at 8 k-points): 17 s on 4 vCPUs (AMD EPYC).", "Together these used 24 vCPU-minutes."]}}